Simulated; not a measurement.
{"formula": "Y2C", "space_group": "R-3m", "property": "an error bar on a formation energy", "method": {"name": "BEEF-vdW's ensemble, starting from the crystal as relaxed in r²SCAN+rVV10", "program": "VASP 6.6.1", "settings": {"compare": "elements"}, "run_in": "BEEF-vdW", "as_run": ["Energies in BEEF-vdW, by VASP. Each spread is one standard deviation over its ensemble of functionals, with the structures and densities held.", "The crystal was relaxed again in BEEF-vdW, from its ground state's magnetic order, and its volume grew by 0.6%."], "by_quantity": ["formation energy: BEEF-vdW, with its ensemble's spread"], "in_general": "The crystal, its elements and competing phases are relaxed in BEEF-vdW, a trained functional with an ensemble of variants (Wellendorff et al., 2012). Of our 124 nonmagnetic compounds, 65% had a measured enthalpy within one spread. BEEF-vdW's formation enthalpies were 0.18 eV per atom too shallow for insulators, 0.12 for carbides, nitrides and borides, and about right for intermetallics. The spread misses errors that all variants share, as in NiO. VASP gives the energies, their parts, forces and stresses, and ASE makes the ensemble's members from the parts. Our own scripts step the structures to their minima, take differences between phases, and work out the members' spread and shares."}, "notes": ["Energies in BEEF-vdW, by VASP. Each spread is one standard deviation over its ensemble of functionals, with the structures and densities held.", "It wasn't set against any competing phase.", "All the ensemble's functionals are GGAs, so its spread leaves out what a U or exact exchange would do to d or f electrons with moments. Our 124 test compounds had no moments."], "values": {"formation_energy_in_BEEF-vdW_in_eV_per_atom": -0.31, "spread_of_the_formation_energy_over_BEEF-vdW's_ensemble_in_eV_per_atom": 0.177}, "structure": {"cell": {"a": 3.609, "c": 18.311}, "sites": [["Y", "6c", 0, 0, 0.2601], ["C", "3a", 0, 0, 0]], "relaxed_in": "r²SCAN+rVV10", "starting_structure": "a measured one from the Crystallography Open Database"}, "notes_on_the_results": {"notes": ["The crystal was relaxed again in BEEF-vdW, from its ground state's magnetic order, and its volume grew by 0.6%.", "Formation energy: −0.310 eV per atom, with a spread of 0.177, from hcp Y (space group P6_3/mmc) and graphite (space group P6_3/mmc)."], "on_the_method": {"uncertainty_of_the_calculation": {"formation energy": "0.18 eV per atom"}}}, "run_times": {"this_calculation": ["VASP, BEEF-vdW single point (3 atoms, 64 k-points, spin-polarised, light settings): 26 s on 16 vCPUs (AMD EPYC).", "The learned potential PET-OMat, finite-difference Hessian to precondition DFT's relaxation, 2 runs (3 atoms): 10 to 12 s each on 4 vCPUs (Intel Xeon).", "VASP, BEEF-vdW relaxation, 2 runs (3 atoms, spin-polarised): 84 s (256 k-points, 3 steps) and 7.5 min (1,728 k-points, 4 steps) on 16 vCPUs (AMD EPYC).", "VASP, BEEF-vdW single point with its error ensemble, 3 runs: from 32 s (4 atoms, 3,872 k-points) to 1.8 min (3 atoms, 1,728 k-points, spin-polarised) on 16 vCPUs, summing to 3.0 min.", "Together these used 3.3 vCPU-hours."]}}